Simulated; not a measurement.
{"formula": "CuAlTeS", "space_group": "Cc", "property": "elastic stiffness", "method": {"name": "r²SCAN, from the stresses under strains of about 1% with the atoms relaxed, at 0 K", "program": "dft", "known_error": "In our tests of r²SCAN on semiconductors and insulators without moments, the bulk modulus was typically 6% from the measured one (167 crystals), and the shear modulus 4%, mostly too high (57)."}, "notes": ["The constants are the independent ones, in Voigt's notation, with x along a and y in the plane of a and b.", "The first three moduli are a polycrystal's, as Hill's means of Reuss's and Voigt's bounds, and they give the sound speeds and the Debye temperature. The hydrostatic bulk modulus is a single crystal's, in the limit of zero pressure. The minimum conductivity is Cahill's estimate of what vibrations alone would carry in the same solid fully disordered, at high temperature, and isn't the crystal's.", "An elastically stable crystal can still have unstable vibrations.", "The values leave out spin–orbit coupling.", "The remaining notes are on the crystal's structure and ground state.", "r²SCAN puts Cu's and Ag's filled d levels too high, so such a compound's gap is typically 0.6 to 1.1 eV too narrow, and can close."], "structure": {"cell": {"a": 8.003, "b": 8.001, "c": 6.83, "beta": 124.73}, "sites": [["Cu", "4a", 0, 0.1511, 0], ["Al", "4a", 0.0449, 0.3941, 0.4986], ["Te", "4a", 0.148, 0.121, 0.7497], ["S", "4a", 0.15, 0.3788, 0.249]], "relaxed_in": "r²SCAN", "starting_structure": "a calculated one from the Open Quantum Materials Database"}, "values": {"bulk_modulus_GPa": 69.2, "shear_modulus_GPa": 32.3, "young_modulus_GPa": 83.8, "poisson_ratio": 0.3, "elastically_stable": true, "elastic_constants_GPa": {"C11": 115, "C12": 32.8, "C13": 57.7, "C22": 114, "C23": 57.1, "C33": 98.9, "C44": 45.3, "C55": 45.8, "C66": 21.5, "C15": -1.8, "C25": 0.8, "C35": -1.7, "C46": -1.0}, "density_g_per_cm3": 4.62, "hydrostatic_bulk_modulus_GPa": 69.2, "bulk_modulus_bounds_GPa": [69.2, 69.3], "shear_modulus_bounds_GPa": [30.0, 34.6], "universal_anisotropy_index": 0.77, "bulk_over_shear_modulus": 2.14, "young_moduli_along_x_y_z_GPa": [81.7, 81.5, 54.3], "linear_compressibilities_along_x_y_z_per_TPa": [5.13, 5.21, 4.11], "longitudinal_sound_speed_km_per_s": 4.93, "transverse_sound_speed_km_per_s": 2.64, "mean_sound_speed_km_per_s": 2.95, "debye_temperature_K": 311, "minimum_lattice_thermal_conductivity_W_per_m_K": 0.71}, "ground_state": {"method": "r²SCAN", "program": "dft", "energy_above_hull_meV_per_atom": 45, "magnetic_order": "none"}, "run_times": {"this_property": ["r²SCAN relaxation in a fixed cell for the elastic constants, 8 runs (8 atoms, 5×5×5 k-mesh): from 12 s (3 steps) to 21 s (5 steps) on 16 vCPUs (AMD EPYC), summing to 2.2 min."]}}